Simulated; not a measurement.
{"formula": "FePd2Pt9", "space_group": "P4/mmm", "property": "magnetic moments under pressure", "method": {"name": "r²SCAN, from cells of slightly less and more volume with the shape and atoms relaxed, at 0 K", "program": "dft", "known_error": "In our tests of r²SCAN on three strongly magnetic metals, the net moment's fall with pressure was within 12% of the measured one in two of them, but three times too small in YFe₂, and in 29 crystals whose d ln m/d ln V was 1 or more, another meta-GGA found no magnetic order in half, and typically differed by a factor of two in the rest."}, "notes": ["The values leave out spin–orbit coupling.", "The remaining notes are on the crystal's structure and ground state.", "r²SCAN puts the magnetic metals Cr, Fe and Co too low in energy beside many of their compounds, so one that has been made can seem unstable, most of all where that element is among its competing phases.", "r²SCAN can give a metal moments that are too large, or that the real one lacks, and can choose the wrong order."], "structure": {"cell": {"a": 3.911, "c": 11.77}, "sites": [["Fe", "1a", 0, 0, 0], ["Pd", "2g", 0, 0, 0.3318], ["Pt", "1c", 0.5, 0.5, 0], ["Pt", "2e", 0, 0.5, 0.5], ["Pt", "2h", 0.5, 0.5, 0.3298], ["Pt", "4i", 0, 0.5, 0.1604]], "relaxed_in": "r²SCAN", "starting_structure": "a calculated one from the Alexandria database"}, "values": {"log_moment_slope_with_log_volume": 0.86, "hydrostatic_bulk_modulus_GPa": 248}, "ground_state": {"method": "r²SCAN", "program": "dft", "energy_above_hull_meV_per_atom": 1, "magnetic_order": "antiferromagnetic"}, "notes_on_the_results": {"notes": ["With 2% less and more volume (steps of 0.02 in ln V), and the shape and atoms relaxed, in the same magnetic order, the pressure changes by +5.22 and −4.69 GPa, which is a bulk modulus of 248 GPa. Each 1% of volume changes a by 0.33% and c by 0.34%.", "The integral of the spin density's size, which is 0.50 μB per atom, changes by −1.67% when squeezed and by +1.77% when stretched, so d ln m/d ln V is 0.86."]}, "run_times": {"this_property": ["r²SCAN relaxation in a fixed cell, 7 runs (24 atoms, 324 k-points, spin-polarised): from 41 s (2 steps) to 3.2 min (4 steps) on 16 vCPUs, summing to 13 min."]}}